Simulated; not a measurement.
{"formula": "CaPd2P2", "space_group": "I4/mmm", "property": "electron–phonon coupling and superconductivity", "method": {"name": "Harmonic phonons and their coupling to the electrons by linear response in r²SCAN, without spin–orbit coupling, and then the isotropic Eliashberg equations, with an assumed μ* of 0.13, the conventional value (arXiv:cond-mat/9604124), which we take at the phonons' root mean square energy", "program": "dft", "known_error": "In our tests on 39 superconductors it gave 0.3 to 5.5 times the measured transition temperature, and typically 1.3 times, on 20 its λ was typically 1.5 times the value inferred from experiment, and a few metals that hardly superconduct, or don't, got transitions of up to 12 K."}, "notes": ["The mesh of phonons stands for a supercell 12 Å wide. The electrons' smearing of 0.4 eV, with which the phonons were calculated, can hide a weak charge-density wave. For the sums over the Fermi surface, the phonons and their coupling were interpolated onto a much denser mesh.", "Our own script gets the gap at 0 K, which is Δ and not 2Δ, from the isotropic transition by Mitrović's fit, the coherence length from that gap, and the penetration depth from λ and the plasma energy, as means over directions for a crystal without defects."], "caution": "Some of these results are doubtful; see the notes after them.", "structure": {"cell": {"a": 4.143, "c": 9.705}, "sites": [["Ca", "2a", 0, 0, 0], ["Pd", "4d", 0, 0.5, 0.25], ["P", "4e", 0, 0, 0.3884]], "relaxed_in": "r²SCAN", "starting_structure": "a calculated one from the Materials Project"}, "values": {"electron_phonon_coupling_lambda": 0.47, "lambda_by_the_element_that_moves": {"Ca": 0.04, "Pd": 0.3, "P": 0.13}, "three_lowest_branches_share_of_lambda_percent": 35, "most_strongly_coupled_share_of_the_zone_that_gives_half_of_lambda_percent": 39, "superconducting_temperature_K": 0.78, "superconducting_temperature_at_other_mu_star_K": {"0.10": 1.4, "0.16": 0.37}, "superconducting_temperature_anisotropic_K": 1.1, "superconducting_temperature_by_mcmillans_formula_K": 0.91, "superconducting_temperature_by_allen_and_dynes_formula_K": 0.93, "superconducting_gap_meV": 0.12, "gap_spread_percent": 86, "london_penetration_depth_nm": 47, "coherence_length_nm": 830, "sommerfeld_coefficient_with_phonon_enhancement_mJ_per_K2_per_mol_of_formula_units": 6.0, "states_of_both_spins_at_fermi_level_per_eV_per_atom": 0.35, "plasma_energy_eV": 5.1, "root_mean_square_fermi_speed_1e6_m_per_s": 0.69, "coupling_weighted_logarithmic_mean_phonon_energy_meV": 15, "coupling_weighted_root_mean_square_phonon_energy_meV": 20, "lambda_times_mean_square_phonon_energy_meV2": 200, "phonon_energy_below_which_half_of_lambda_lies_meV": 12, "highest_phonon_energy_meV": 57}, "measured": ["The measured electron–phonon coupling is 0.46, by McMillan's formula, from the critical temperature, on a single crystal (Blawat et al., Physical Review Materials, 2020).", "The measured superconducting critical temperature is 1 K, by heat capacity, on a single crystal (Blawat et al., Physical Review Materials, 2020).", "The measured Sommerfeld coefficient is 6.2 mJ/K² per mole of formula units, by low-temperature heat capacity, on a single crystal (Blawat et al., Physical Review Materials, 2020).", "The coupling isn't measured directly. It is fitted to a tunnelling spectrum, or worked out from the critical temperature with an assumed Coulomb repulsion.", "A measured coefficient includes the enhancement of the electrons' mass by phonons and by spin fluctuations.", "Measured: Sommerfeld coefficient 1.24 mJ/(K² mol of atoms) (by low-temperature heat capacity, on a single crystal).", "Measured: electron–phonon coupling constant 0.46 (single crystal, by McMillan's formula).", "Measured: superconducting temperature 1 K (ThCr2Si2 type)."], "ground_state": {"method": "r²SCAN", "program": "dft", "energy_above_hull_meV_per_atom": 0, "magnetic_order": "none"}, "notes_on_the_results": {"notes": ["The anisotropic transition temperature is from equations that let the gap vary over the Fermi surface, and follow the density of states away from the Fermi level. At a quarter of that temperature, the middle 90% of the states at the Fermi level have gaps of 0.08 to 0.21 meV, a spread of 86% of their mean.", "With an eighth of the points on the mesh for the Fermi surface, λ comes out within 1%, and the transition within 0.1 K. The full mesh's density of states is within 3% of the converged one. The phonons' own mesh wasn't refined. At q = (0.5, 0, 0.5) in the reciprocal axes of the cell that is given, where a distortion would double the primitive cell, the phonons are merely interpolated, so an instability there could be missed.", "The remaining notes are on the crystal's structure and ground state.", "Learned potentials relaxed some other structures of this formula and put them higher, and DFT didn't calculate them, so one may still be lower."]}, "run_times": {"this_property": ["r²SCAN single point, 2 runs (5 atoms): 6 s (128 k-points) and 10 s (1,125 k-points) on 4 vCPUs (AMD EPYC).", "r²SCAN relaxation, 2 runs (5 atoms, 4 steps): 11 s (512 k-points) and 15 s (1,125 k-points) on 4 vCPUs (AMD EPYC).", "r²SCAN DFPT electron–phonon coupling with its ground state, Boltzmann resistivity and Eliashberg equations (5 atoms, 432 k-points, 16-point q-mesh, 16,000-point fine k- and q-mesh): 34 min on 16 vCPUs (AMD EPYC).", "Together these used 9.2 vCPU-hours."]}}